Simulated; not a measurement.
{"formula": "Ba3Ir2Ga", "space_group": "P2_1/c", "property": "electric field gradients and quadrupole couplings", "method": {"name": "r²SCAN", "program": "dft", "known_error": "These runs use's own PAW data, which differ from the ground state's."}, "notes": ["The gradients are for atoms at rest. Vzz is the tensor's principal value of largest size. A coupling is the size of eQVzz/h, for the isotope's tabulated quadrupole moment Q (Stone, IAEA, INDC(NDS)-0833, 2021). A site's number counts its element's sites in the structure's order.", "Spin–orbit coupling is left out, which can move the gradients at and beside Ir. In our tests it moved some heavy elements' by next to nothing, and Bi's in Bi₂Se₃ by over half."], "caution": "Some of these results are doubtful; see the notes after them.", "values": {"sites": {"Ba1": {"Vzz_1e21_V_per_m2": 12.4, "asymmetry": 0.12, "isotope": "137Ba", "quadrupole_coupling_size_MHz": 70.8, "highest_NQR_line_MHz": 35.5}, "Ba2": {"Vzz_1e21_V_per_m2": 10.5, "asymmetry": 0.31, "isotope": "137Ba", "quadrupole_coupling_size_MHz": 59.7, "highest_NQR_line_MHz": 30.3}, "Ba3": {"Vzz_1e21_V_per_m2": -8.83, "asymmetry": 0.19, "isotope": "137Ba", "quadrupole_coupling_size_MHz": 50.4, "highest_NQR_line_MHz": 25.4}, "Ir1": {"Vzz_1e21_V_per_m2": 16.0, "asymmetry": 0.99, "isotope": "191Ir", "quadrupole_coupling_size_MHz": 316, "highest_NQR_line_MHz": 182}, "Ir2": {"Vzz_1e21_V_per_m2": -25.2, "asymmetry": 0.25, "Vzz_axis": "towards a neighbouring Ga", "isotope": "191Ir", "quadrupole_coupling_size_MHz": 497, "highest_NQR_line_MHz": 251}, "Ga": {"Vzz_1e21_V_per_m2": -17.1, "asymmetry": 0.02, "isotope": "69Ga", "quadrupole_coupling_size_MHz": 70.7, "highest_NQR_line_MHz": 35.4}}}, "structure": {"cell": {"a": 6.54, "b": 12.257, "c": 10.213, "beta": 108.93}, "sites": [["Ba", "4e", 0.1758, 0.2284, 0.3426], ["Ba", "4e", 0.2162, 0.5885, 0.9643], ["Ba", "4e", 0.2898, 0.5422, 0.5873], ["Ir", "4e", 0.2357, 0.5194, 0.2591], ["Ir", "4e", 0.3706, 0.1432, 0.6585], ["Ga", "4e", 0.4047, 0.6963, 0.3155]], "relaxed_in": "r²SCAN", "starting_structure": "a calculated one from the Alexandria database"}, "ground_state": {"method": "r²SCAN", "program": "dft", "energy_above_hull_meV_per_atom": 29, "magnetic_order": "none"}, "notes_on_the_results": {"notes": ["By Löwdin's projections in the DFT code, Ir1's d orbitals hold 8.16 electrons, and dxy + dx²−y² − (dxz + dyz)/2 − dz² is −0.18, with z along the axis of Vzz; Ir2's d orbitals hold 8.16 electrons, and dxy + dx²−y² − (dxz + dyz)/2 − dz² is +0.30, with z along the axis of Vzz. These counts move charge from anions to cations, so they compare only between sites with like neighbours, and to about 0.03 electron. A positive imbalance makes Vzz more positive, but uneven p orbitals, which aren't counted, often outweigh it.", "The gradient at Ir1 and Ir2 is less sure than the known error says.", "At Ba1, Ba2, Ba3 and Ga, a coarser mesh of k-points may change the gradient by up to a quarter, or by 0.04 × 10²¹ V/m² where it is small.", "Where the asymmetry is near 1, Vzz's sign and axis say little."]}, "run_times": {"this_property": ["r²SCAN single point with electric field gradients (24 atoms, 240 k-points): 1.8 min on 16 vCPUs (Intel Xeon).", "r²SCAN single point with electric field gradients on a coarser k-mesh as a check (24 atoms, 120 k-points): 53 s on 16 vCPUs (Intel Xeon).", "r²SCAN single point (24 atoms, 120 k-points): 39 s on 16 vCPUs (AMD EPYC).", "Together these used 54 vCPU-minutes."]}}